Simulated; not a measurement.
{"formula": "Cs3Rb2NpS6", "space_group": "C2/m", "property": "refractive index and optical absorption", "method": {"name": "r²SCAN+rVV10 by independent particles, moved to HSE06's gap, without excitons, local fields, phonons or spin–orbit coupling", "program": "dft", "known_error": "In our tests on 54 crystals with direct gaps over 1.2 eV, it missed the refractive index measured below the gap by 3% on average, while Abbe numbers were about a quarter too high, and absorption near the edge was often only half the measured."}, "notes": ["The onsets share the error of HSE06's gap. In our three tests on gaps that end in an empty f level, HSE06 without spin–orbit coupling lay 0 to 1.1 eV above the measured optical gap.", "Coordinates of k are in the reciprocal axes of the conventional cell.", "The remaining notes are on the crystal's structure and ground state.", "With spin–orbit coupling a gap in r²SCAN+rVV10 is usually too narrow, so it needn't be nearer the real one than the gap without."], "caution": "Some of these results are doubtful; see the notes after them.", "values": {"refractive_index_at_long_wavelengths": 2.16, "electronic_permittivity": 4.67, "refractive_index_at_589_nm": 2.58, "refractive_index_at_589_nm_by_polarisation": {"along b": 2.53, "at 15° from a": 2.55, "at 34° from c": 2.67}, "birefringence_at_long_wavelengths": 0.048, "birefringence_at_589_nm": 0.136, "abbe_number": null, "onset_of_direct_absorption_at_1_per_μm_eV": 2.31, "onset_above_band_gap_eV": 0.43, "onset_of_direct_absorption_at_10_per_μm_eV": 2.35, "direct_absorption_at_589_nm_per_μm": 0.15, "efficiency_of_an_ideal_solar_cell_0.5_μm_thick_by_direct_absorption_percent": 13.9}, "structure": {"cell": {"a": 7.962, "b": 13.475, "c": 7.959, "beta": 108.64}, "sites": [["Cs", "2a", 0, 0, 0], ["Cs", "4g", 0, 0.3161, 0], ["Rb", "4h", 0, 0.1629, 0.5], ["Np", "2d", 0, 0.5, 0.5], ["S", "4i", 0.3121, 0, 0.7009], ["S", "8j", 0.1937, 0.3684, 0.6893]], "relaxed_in": "r²SCAN+rVV10", "starting_structure": "a calculated one from the Alexandria database"}, "ground_state": {"method": "r²SCAN+rVV10", "program": "dft", "energy_above_hull_meV_per_atom": 123, "magnetic_order": "none"}, "notes_on_the_results": {"notes": ["Every transition is moved up by 1.25 eV, which makes the least direct gap 1.88 eV, as in HSE06. That is also its band gap.", "The transition across r²SCAN+rVV10's least direct gap, at the zone-boundary point k = (0, 1, 0.5), is forbidden or nearly so: its Kane energy 2|p|²/m is under 0.01 eV. No transition at that point up to 3.0 eV higher has a mean Kane energy of 1 eV.", "Direct absorption that is under 1 per μm, but can still matter in a thick piece, begins at the least direct gap of 1.88 eV.", "The polarisations' onsets lie close together: their spread, from where one reaches 1 per μm to where all do, is 0.03 eV.", "Up to 9 eV, the mean ε₂, smoothed by 0.1 eV, has 5 peaks, of which the lowest in energy and the most prominent are 6.7 at 2.5 eV, 3.6 at 3.3 eV, 3.4 at 4.4 eV and 9.4 at 5.3 eV.", "Light of 589 nm lies above the direct gap, so the index there is the real part of a complex one, which we haven't tested and which can change fast with the wavelength. The mean index doesn't rise from 656 nm to 486, where it is 2.44 and 2.03, so it has no Abbe number.", "Sunlight (AM1.5G) offers 17.5 mA/cm² above the band gap of 1.88 eV, of which a film 500 nm thick on a mirror, with no reflection at its front, absorbs 9.7. With only the radiative loss of a perfect absorber with that gap, a film's efficiency would be 13.9%. That is as uncertain as the absorption near the edge.", "The shift exceeds the gap that it corrects, so the strength of the absorption near the edge is uncertain. With an empty 5f shell, the real absorption can begin far under HSE06's gap. UO₃'s begins about 1 eV under it (Wei et al., Chem. Sci. 16, 6744, 2025), and uranyl salts absorb from 2.5 eV (Skrodzki et al., Sci. Rep. 8, 11629, 2018), though our HSE06 gives UO₂F₂ a gap of 5.0 eV. If p, d or f levels of Np form a band edge, spin–orbit coupling mixes them, which can brighten a weak or forbidden transition, though not one that parity forbids. r²SCAN+rVV10 misplaces the f levels of Np, so the transitions from or to them are unreliable.", "Spin–orbit coupling, which is left out, narrows the least direct gap by 0.35 eV, and may move the onsets by as much. The absorption at 589 nm could then be much stronger. A solar cell's efficiency could be far from this one.", "The remaining notes are on the crystal's structure and ground state.", "At its size, the gap in r²SCAN+rVV10 is typically 20 to 40% too narrow, by our tests, and can be under half the real one."]}, "run_times": {"this_property": ["HSE06 single point with band energies (12 atoms, 36 k-points, bands at 5 k-points): 4.0 min on 16 vCPUs (Intel Xeon).", "r²SCAN+rVV10 single point with independent-particle optics, 2 runs (12 atoms, 84 k-points): 42 s (1 k-point for the optics, 33 empty bands) and 7.7 min (82 empty bands, k·p interpolation between the k-points) on 16 vCPUs (Intel Xeon).", "Together these used 3.3 vCPU-hours."]}}